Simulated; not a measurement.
{"formula": "Ge4Se9", "space_group": "Pca2_1", "property": "point defect", "of": {"defect": "P on Se's site", "site": ["Se", "4a", 0.1774, 0.5366, 0.8083]}, "method": {"name": "r²SCAN+rVV10 supercell at one k-point, searched from several starting structures in PBEsol, corrected for its size, and set against HSE06's band edges, with the energies of the states that are stable or nearly so from a larger supercell of 208 atoms", "program": "VASP 6.6.1, with our DFT code for the band edges and the permittivity, and pydefect 0.10.1 for the correction", "known_error": "Twenty-four acceptors' levels were 0.26 eV from measured ones on average, and mostly too deep; formation energies were 0.5 eV off for Schottky and Frenkel pairs, nearly all in halides, and a like calculation of neutral oxygen vacancies was 0.8 eV off; those tests had no larger supercell, with which 21 acceptors' error fell from 0.22 to 0.16 eV."}, "notes": ["The remaining notes are on the crystal's structure and ground state.", "The gap in r²SCAN+rVV10 is typically 20 to 30% too narrow, by our tests."], "caution": "Some of these results are doubtful; see the notes after them.", "structure": {"cell": {"a": 17.842, "b": 7.03, "c": 12.094}, "sites": [["Ge", "4a", 0.0418, 0.1752, 0], ["Ge", "4a", 0.145, 0.6793, 0.498], ["Ge", "4a", 0.1691, 0.8101, 0.9217], ["Ge", "4a", 0.2261, 0.308, 0.934], ["Se", "4a", 0.0082, 0.329, 0.8312], ["Se", "4a", 0.0436, 0.8386, 0.9793], ["Se", "4a", 0.0525, 0.7569, 0.6317], ["Se", "4a", 0.1093, 0.8286, 0.3295], ["Se", "4a", 0.149, 0.2954, 0.0922], ["Se", "4a", 0.1466, 0.341, 0.4809], ["Se", "4a", 0.1774, 0.5366, 0.8083], ["Se", "4a", 0.2157, 0.0538, 0.8058], ["Se", "4a", 0.2432, 0.7878, 0.0811]], "relaxed_in": "r²SCAN+rVV10", "starting_structure": "a measured one from the Crystallography Open Database"}, "values": {"host_band_gap_eV": 2.27, "stable_charges": [1, 0, -1], "transition_levels": [{"charges": "+1/0", "above_valence_band_eV": 0.79, "below_conduction_band_eV": 1.49}, {"charges": "0/-1", "above_valence_band_eV": 0.88, "below_conduction_band_eV": 1.39}], "formation_energy_with_fermi_level_at_valence_band_top_eV": {"+1": 0.77, "0": 1.56, "-1": 2.44}, "formation_energy_with_fermi_level_in_mid_gap_eV": 1.3, "growth_for_these_energies": {"favours_the_defect": "most", "chemical_potentials_from_elements_at_0_K_eV": {"P": -0.18, "Se": 0.0}, "in_equilibrium_with": ["the phases into which the crystal would decompose, in its place", "solid GeSe₂ from the Materials Project", "solid P₂Se₇ (structure by analogy)"]}, "unpaired_electrons": {"+1": 0, "0": 1, "-1": 0}, "capture_of_a_carrier": {"charge_before": 0, "captures": "electron", "zero_phonon_line_eV": 1.39, "relaxation_energy_eV": 0.59, "mean_phonon_energy_meV": 22, "huang_rhys_factor": 26.5, "classical_barrier_to_nonradiative_capture_eV": 0.28, "emission_peak_if_radiative_eV": 0.81, "emission_width_at_300_K_eV": 0.42}}, "ground_state": {"method": "r²SCAN+rVV10", "program": "our DFT code", "energy_above_hull_meV_per_atom": 6, "magnetic_order": "none"}, "notes_on_the_results": {"notes": ["Charges from +1 to −1 were calculated, in a supercell of 104 atoms whose images lie 14.0 Å apart. There, at one mean-value k-point, away from Γ, VASP relaxed 49 defect structures with PBEsol, and then, with r²SCAN+rVV10, the best at each charge that the defect held. A relaxation stops, often at its first step in the second functional, once it is predicted to gain under 4 meV more in the first or 8 meV in the second, and that gain is counted. One that runs out of steps may have up to 50 meV left. The size correction (after Kumagai and Oba) uses a static permittivity taken as 5.4 to 10.0 by axis. In our DFT code's perturbation theory with r²SCAN a polar vibration is too near zero in frequency to fix the permittivity, and that vibration is taken as real and very soft. Each of three sites of Se had its own search through the charges. The numbers here are for the site Se7, on which the defect costs least in r²SCAN+rVV10, to within 0.05 eV, at a charge of 0. Of the nine sites that Se has, only three were calculated.", "Aligned by the mean electrostatic potential, HSE06's valence-band top lies 0.30 eV below r²SCAN+rVV10's, and its conduction-band bottom 0.29 eV above r²SCAN+rVV10's, whose gap is 1.69 eV with the supercell's settings. Unless it is said below, a deep level stays put while those edges move, so its depth changes by that edge's shift.", "With r²SCAN+rVV10, VASP also relaxed the states that are stable or nearly so in a larger supercell, of 208 atoms whose images lie 18.5 Å apart, and corrected them likewise. That changed their energies by +0.02 eV at +1, −0.03 eV at 0 and −0.01 eV at −1. The results include those changes, while the structures, the relaxation that follows a capture and any other state's energy are the first cell's. Counting from the valence-band top, the first cell alone gave (+1/0) at 0.84 eV; (0/−1) at 0.85 eV.", "At a charge of −1, it has 2 Ge at 2.33 Å and 1 Se at 2.36 Å, where Se had 2 Ge at 2.37 Å, and lies 0.3 Å off the site, and one Se atom has moved 0.8 Å towards the defect's site. At a charge of 0, with one unpaired electron and 85% of the atoms' spin on two Se, it has 1 Se at 2.25 Å and 2 Ge at 2.36 Å, where Se had 2 Ge at 2.37 Å, and lies 0.4 Å off the site, and one Se atom has moved 0.8 Å towards the defect's site. At a charge of +1, it has 1 Se at 2.26 Å and 2 Ge at 2.36 Å, where Se had 2 Ge at 2.37 Å, and lies 0.3 Å off the site, and 2 Se atoms have moved 0.8 Å off their sites.", "These energies put the crystal 6 meV per atom above its competing phases of other formulas, which is within the functional's error, so it is taken as level with them, which narrows the chemical potentials' range or fixes them.", "At a charge of 0 the defect can capture an electron from the conduction-band bottom, which frees 1.39 eV. The atoms then move, by 8.4 amu^½ Å in mass-weighted distance, and give 0.59 eV to phonons, so the emission peaks at 0.81 eV. By the forces that set off that motion, the phonons' mean energy is 22 meV, and so the Huang–Rhys factor is 26. That makes the band 0.27 eV wide at half its height in the cold, and 0.42 eV at 300 K. The two states' parabolas cross 0.28 eV up, which is the classical barrier to capture without light. Any error in HSE06's gap passes into these energies. Stiff modes rule the phonons' mean energy, so the Huang–Rhys factor is a lower bound. In our tests in GaN, this method's emission peaks were 0.15 to 0.9 eV too low.", "At a charge of +1 at least one starting structure didn't settle, or rearranged the whole cell, and is left out.", "The levels on the other sites are only for information, and are from r²SCAN+rVV10's energies in the first supercell, counted from HSE06's valence-band top. On Se5 it costs 0.35 eV more in mid-gap, and has (+1/0) at 0.69 eV; (0/−1) at 1.25 eV. On Se6 it costs 0.45 eV more in mid-gap, and has (+1/0) at 0.61 eV; (0/−1) at 1.23 eV.", "The charge 0 is stable by only 0.05 eV, which is within this method's error, so it may not be stable at all. Only the nearest neighbours are listed, so longer bonds may be left out. An element's sites are numbered in the order in which the structure lists them."]}, "run_times": {"this_property": ["Our DFT code, r²SCAN single point (52 atoms, 8 k-points): 72 s on 4 vCPUs (AMD EPYC).", "Our DFT code, r²SCAN single point (52 atoms, 36 k-points): 72 s on 16 vCPUs (AMD EPYC).", "Our DFT code, r²SCAN single point with band energies, 3 runs (52 atoms): from 37 s (8 k-points, bands at 4 k-points) to 88 s (8 k-points, bands at 27 k-points) on 16 vCPUs (AMD EPYC), summing to 2.9 min.", "Our DFT code, HSE06 single point (52 atoms, 4 k-points): 8.1 min on 32 vCPUs (AMD EPYC).", "Our DFT code, r²SCAN DFPT Γ-point phonons, permittivity and Born charges with their ground state (52 atoms, 12 k-points, further k-points of its own for the field's response): 16 min on 16 vCPUs (AMD EPYC).", "pydefect, finite-size charge corrections, 48 runs: 2 to 3 s each on 4 vCPUs, summing to 2.1 min.", "Its runs, timed or not, include those on the perfect crystal, and any on an element, but not those behind its hull of competing phases."]}}